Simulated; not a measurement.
{"formula": "CaGa2O4", "space_group": "Pnma", "property": "dielectric response", "method": {"name": "r²SCAN perturbation theory, at 0 K", "program": "dft", "known_error": "In our tests against measurements, in r²SCAN, electronic permittivities of main-group and closed-shell compounds were typically 4% too high (65 crystals), and static ones under 20 were 4% off (85, mostly measured at room temperature)."}, "notes": ["The indices and the reflectance, at normal incidence, hold well below the gap and above the vibrations, and the polarisability is by Clausius and Mossotti's relation. A single permittivity is a mean over directions, and the single index and the reflectance follow from the mean electronic permittivity. The principal indices are listed lowest first, and the birefringence is their spread.", "Tensors have x along a and y in the plane of a and b, and a Born tensor is that of the atom at its site's listed position, with a row for each direction of the field. An element's sites are numbered in the structure's order.", "The listed frequencies are harmonic, at Γ and transverse, with each degenerate set given once. Stability away from Γ wasn't calculated.", "The remaining notes are on the crystal's structure and ground state.", "A real form can lie above another if it is made at high pressure or temperature. DFT can also misrank two forms, as r²SCAN puts rutile above anatase, and hcp Co above bcc.", "The gap in r²SCAN is typically 20 to 30% too narrow, by our tests."], "values": {"static_permittivity": 14.4, "electronic_permittivity": 3.96, "ionic_permittivity": 10.4, "refractive_index": 1.99, "principal_refractive_indices": [1.977, 1.982, 2.012], "birefringence": 0.035, "reflectance_below_the_gap": 0.11, "electronic_polarisability_Å3_per_formula_unit": 8.52, "static_permittivity_tensor": [[15.3, 0, 0], [0, 14.6, 0], [0, 0, 13.2]], "electronic_permittivity_tensor": [[3.91, 0, 0], [0, 4.05, 0], [0, 0, 3.93]], "born_charges_e": [{"site": "Ca", "mean": 2.44, "tensor": [[2.59, 0, -0.02], [0, 2.31, 0], [0.09, 0, 2.42]]}, {"site": "Ga1", "mean": 3.24, "tensor": [[3.01, 0, -0.07], [0, 3.43, 0], [-0.05, 0, 3.29]]}, {"site": "Ga2", "mean": 3.22, "tensor": [[3.15, 0, -0.24], [0, 3.44, 0], [-0.18, 0, 3.08]]}, {"site": "O1", "mean": -2.19, "tensor": [[-2.13, 0, -0.11], [0, -2.33, 0], [0, 0, -2.11]]}, {"site": "O2", "mean": -2.28, "tensor": [[-2.57, 0, -0.1], [0, -2.35, 0], [-0.05, 0, -1.9]]}, {"site": "O3", "mean": -2.23, "tensor": [[-2.05, 0, 0.07], [0, -2.37, 0], [0.04, 0, -2.25]]}, {"site": "O4", "mean": -2.22, "tensor": [[-2.0, 0, 0.26], [0, -2.12, 0], [0.27, 0, -2.53]]}], "infrared_active_frequencies_cm-1": [113, 126, 129, 147, 167, 177, 210, 217, 274, 274, 303, 305, 320, 323, 332, 344, 346, 355, 365, 376, 382, 425, 451, 458, 481, 497, 567, 592, 608, 643, 653, 655], "permittivity_that_each_adds": [0.0, 0.01, 0.14, 0.01, 0.0, 0.02, 0.01, 0.04, 2.17, 0.6, 0.31, 0.09, 0.0, 0.36, 0.01, 2.63, 1.71, 0.01, 0.28, 1.15, 0.41, 0.1, 0.1, 0.05, 0.17, 0.01, 0.0, 0.02, 0.0, 0.0, 0.0, 0.01], "other_optical_frequencies_cm-1": [98, 119, 124, 125, 138, 154, 158, 165, 165, 174, 180, 181, 181, 213, 231, 247, 270, 282, 291, 299, 314, 321, 323, 343, 344, 345, 351, 372, 381, 390, 391, 395, 403, 435, 435, 445, 447, 451, 475, 483, 484, 503, 556, 575, 616, 636, 645, 669, 679], "highest_polar_longitudinal_frequency_cm-1": 679}, "measured": ["Measured on Ca(GaO2)2 (phase not stated): refractive index 1.778 (at 589 nm, greatest principal value).", "Measured on Ca(GaO2)2 (phase not stated): refractive index 1.751 (at 589 nm, least principal value).", "Measured on CaGa2O4 (phase not stated): static permittivity 10.6 (ceramic, microwave frequency, sintered at 1275 C).", "Measured on CaGa2O4 (phase not stated): static permittivity 10.6 (ceramic, at microwave frequency, sintered at 1275 C)."], "structure": {"cell": {"a": 9.114, "b": 2.984, "c": 10.565}, "sites": [["Ca", "4c", 0.2426, 0.25, 0.1547], ["Ga", "4c", 0.0644, 0.25, 0.3884], ["Ga", "4c", 0.0822, 0.25, 0.8959], ["O", "4c", 0.0817, 0.25, 0.5722], ["O", "4c", 0.2959, 0.25, 0.8393], ["O", "4c", 0.3824, 0.25, 0.5222], ["O", "4c", 0.4733, 0.25, 0.2836]], "relaxed_in": "r²SCAN", "starting_structure": "a calculated one from the Materials Project"}, "ground_state": {"method": "r²SCAN", "program": "dft", "energy_above_hull_meV_per_atom": 8, "magnetic_order": "none"}, "notes_on_the_results": {"notes": ["Of the 10.4 that the ions add to the mean permittivity, 2.63 comes from the vibration at 344 cm⁻¹ (kinetic energy 80% O and 14% Ga), 2.17 from that at 274 cm⁻¹ (53% O, 36% Ca and 11% Ga) and 1.71 from that at 346 cm⁻¹ (72% O and 26% Ga). The lowest vibration that adds 0.1 or more is at 129 cm⁻¹ (87% Ga), and adds 0.14. The polar vibrations' mean frequency, weighted by what each adds and taken over inverse squares, is 311 cm⁻¹.", "The lowest optical vibration's kinetic energy is 82% Ga and 12% O, and the highest one's 92% O.", "The structure's symmetry forbids piezoelectricity.", "The remaining notes are on the crystal's structure and ground state.", "The crystal lies 8 meV per atom above another structure of this formula, a measured one (COD 2002270) in space group Pna2_1."]}, "run_times": {"this_property": ["r²SCAN DFPT Γ-point phonons, permittivity and Born charges with their ground state (28 atoms, 40 k-points, 160-point k-mesh for the field's response in a reduced basis): 7.7 min on 16 vCPUs (AMD EPYC)."]}}